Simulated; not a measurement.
{"formula": "Ba4PtO6", "space_group": "R-3c", "property": "electronic permittivity and Born charges", "method": {"name": "HSE06 perturbation theory, with the ions held, on the structure from r²SCAN", "program": "dft", "known_error": "In our tests of HSE06 on 19 crystals without moments, the electronic permittivity was typically 2% from the measured one, and at worst 35% too low."}, "notes": ["The indices and the reflectance, at normal incidence, hold well below the gap and above the vibrations, and the polarisability is by Clausius and Mossotti's relation. A single permittivity is a mean over directions, and the single index and the reflectance follow from the mean electronic permittivity. The principal indices are listed lowest first, and the birefringence is their spread.", "Tensors have x along a and y in the plane of a and b, and a Born tensor is that of the atom at its site's listed position, with a row for each direction of the field. An element's sites are numbered in the structure's order.", "The structure's stability wasn't tested in HSE06.", "The values leave out spin–orbit coupling.", "The remaining notes are on the crystal's structure and ground state.", "In our tests on compounds of Rh, Ir, Pd, Pt or Au with oxygen or a halogen, the gap in r²SCAN was typically 30 to 50% narrower than HSE06's, which may itself be too wide."], "structure": {"cell": {"a": 10.244, "c": 12.706}, "sites": [["Ba", "6a", 0, 0, 0.25], ["Ba", "18e", 0.3689, 0, 0.25], ["Pt", "6b", 0, 0, 0], ["O", "36f", 0.0217, 0.1769, 0.4057]], "relaxed_in": "r²SCAN", "starting_structure": "a measured one from the Crystallography Open Database"}, "values": {"electronic_permittivity": 4.26, "refractive_index": 2.06, "principal_refractive_indices": [2.048, 2.048, 2.097], "birefringence": 0.049, "reflectance_below_the_gap": 0.121, "electronic_polarisability_Å3_per_formula_unit": 23.9, "electronic_permittivity_tensor": [[4.19, 0, 0], [0, 4.19, 0], [0, 0, 4.4]], "born_charges_e": [{"site": "Ba1", "mean": 2.78, "tensor": [[1.83, 0, 0], [0, 1.83, 0], [0, 0, 4.69]]}, {"site": "Ba2", "mean": 2.8, "tensor": [[2.59, 0, 0], [0, 3.34, 0.72], [0, 0.59, 2.48]]}, {"site": "Pt", "mean": 2.27, "tensor": [[2.26, 0.02, 0], [-0.02, 2.26, 0], [0, 0, 2.29]]}, {"site": "O", "mean": -2.24, "tensor": [[-1.88, 0.39, -0.27], [0.33, -2.44, 0.52], [-0.23, 0.49, -2.41]]}]}, "ground_state": {"method": "r²SCAN", "program": "dft", "energy_above_hull_meV_per_atom": 0, "magnetic_order": "none"}, "run_times": {"this_property": ["HSE06 single point (22 atoms, 3×3×3 k-mesh): 31 s on 16 vCPUs (Intel Xeon).", "HSE06 DFPT permittivity and Born charges with their ground state (22 atoms, 3×3×3 k-mesh): 4.3 min on 32 vCPUs (Intel Xeon).", "Together these used 2.4 vCPU-hours."]}}